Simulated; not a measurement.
{"formula": "NaBr", "space_group": "Fm-3m", "property": "the electronic and static permittivities, Born charges and optical vibrations at Γ", "method": {"name": "the dielectric response, starting from the crystal as relaxed in PBEsol", "program": "our DFT code", "run_in": "PBEsol", "as_run": ["Our DFT code calculated the response to a field and the vibrations at Γ by perturbation theory in PBEsol, for the relaxed crystal."], "by_quantity": ["birefringence: PBEsol, of the electrons alone, at long wavelengths; in size", "refractive index: PBEsol, of the electrons alone, at long wavelengths"], "in_general": "Perturbation theory gives the electronic permittivity and, except in most magnets, the Born charges. Where it can't take the ground state's functional, another stands in. Harmonic vibrations give the ions' part. Against measurements, r²SCAN's electronic permittivity was typically 5% off (HSE06's 2%), at worst 31% high or 66% low, and the top frequency 3%. Across 120 crystals, r²SCAN's static permittivity was typically 4% off below 20, and 21% above. Our DFT code gives the electrons' response and force constants. A repeat uses VASP. Our own scripts take slopes where runs give only forces or Berry phases, impose symmetry and sum rules, find the modes, and apply Gonze and Lee's formulas."}, "notes": ["Our DFT code calculated the response to a field and the vibrations at Γ by perturbation theory in PBEsol, for the relaxed crystal."], "values": {"electronic_permittivity": 2.94, "static_permittivity": 6.6, "refractive_index": 1.714, "birefringence": 0, "lowest_optical_vibration_at_Γ_in_cm⁻¹": 136, "highest_vibration_at_Γ_without_the_longitudinal_shift_in_cm⁻¹": 136, "highest_vibration_at_Γ_with_the_longitudinal_shift_in_cm⁻¹": 203}, "structure": {"cell": {"a": 5.927}, "sites": [["Na", "4a", 0, 0, 0], ["Br", "4b", 0.5, 0.5, 0.5]], "relaxed_in": "PBEsol", "starting_structure": "a measured one from the Crystallography Open Database"}, "notes_on_the_results": {"notes": ["Electronic permittivity ε∞, with the ions held: 2.94. Well below the gap and above the vibrations, the mean gives a refractive index of 1.714.", "Born charges in e, as means over directions: Na +1.13, Br −1.13.", "Static permittivity, with the ions free and the cell held: 6.55. The ions' part comes from the vibration at 136 cm⁻¹, whose kinetic energy is 78% Na and 22% Br.", "Optical vibrations at Γ, without the longitudinal shift, in cm⁻¹: 136* (×3). Those marked * are infrared-active. With the field that a long polar wave brings, the highest frequency in any direction is 203 cm⁻¹."]}, "run_times": {"this_calculation": ["Our DFT code, PBEsol DFPT Γ-point phonons, permittivity and Born charges with their ground state (2 atoms, 6×6×6 k-mesh, 6×6×6 k-mesh for the field's response in a reduced basis): 6 s on 4 vCPUs (Intel Xeon)."]}}